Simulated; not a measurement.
{"formula": "Ba2AuP3", "space_group": "Fmmm", "property": "orbital make-up of the electronic states", "method": {"name": "r²SCAN+rVV10, with Löwdin's projections of the states", "program": "our DFT code", "known_error": "In our tests on 61 crystals, our DFT code and VASP agreed within 0.05 eV on a centre and 1 point on a share nine times in ten, but another choice of orbitals often changes a share by 10 to 60% of itself, and typically moves a centre by 0.1 eV, or by 0.3 for an early metal's d and 0.7 for a metal's p."}, "notes": ["Our DFT code projects the states on free atoms' orbitals, made orthogonal by Löwdin's method, and our own script averages over energy, so counts and shares are approximate.", "A shell's centre is the mean energy of the middle 80% of its filled states, over all its element's atoms, and its marks are the means around their 10% and 90% points. Its count includes its share of the bonds, so a formally empty shell has one too.", "Energies are from the Fermi level, and states are counted down to −12 eV, or −17 for Ba 5p and P 3p. A shell may have gaps between its marks, so its centre is a mean and needn't be a level. Weight in a distant band can pull a mark far out, and the centre too.", "Densities of states are of both spins, and are converged to about 5%, except beside narrow peaks and in dips. Those at the Fermi level are averaged over about 0.1 eV, so beside a steep edge they take in its tail.", "The rest of the states lies in shells that aren't named, such as most elements' outer s, or in no orbital, as between the atoms. Most metals' empty p shells aren't projected on, so their neighbours' counts and shares take in part of that weight.", "The empty d shell of Ba is projected on for the shares, and not for the counts.", "The d shell of Ba is wide enough to take in part of the neighbours' states, so its weight at the Fermi level can be too high.", "These states are calculated without spin–orbit coupling, which would split Au 5d and Ba 5p."], "caution": "The crystal's structure or ground state is in some doubt; see the notes after the results.", "values": {"filled_shells": {"Ba 5p": {"electrons_per_atom": 6.0, "centre_eV": -13.33, "lower_mark_eV": -13.8, "upper_mark_eV": -12.5}, "Au 5d": {"electrons_per_atom": 9.5, "centre_eV": -5.12, "lower_mark_eV": -6.6, "upper_mark_eV": -3.4}, "P 3p": {"electrons_per_atom": 4.1, "centre_eV": -2.69, "lower_mark_eV": -7.1, "upper_mark_eV": -0.5}}, "states_at_the_fermi_level_per_eV_per_atom": 0.33, "mean_states_per_eV_per_atom_in_ranges_from_the_fermi_level": {"−1.5 to 0 eV": 0.59, "−0.3 to 0 eV": 0.45, "0 to 0.3 eV": 0.33, "0 to 1.5 eV": 0.23}, "shares_at_the_fermi_level_percent": {"P 3p": 67, "Ba 5d": 18, "Au 5d": 6, "the rest": 9}, "states_at_the_fermi_level_per_eV_per_atom_of_its_element": {"Ba 5d": 0.18, "Au 5d": 0.11, "P 3p": 0.45}}, "structure": {"cell": {"a": 8.813, "b": 9.539, "c": 15.068}, "sites": [["Ba", "8f", 0.25, 0.25, 0.25], ["Ba", "8g", 0.2135, 0, 0], ["Au", "8i", 0, 0, 0.337], ["P", "8i", 0, 0, 0.1809], ["P", "16m", 0, 0.207, 0.4293]], "relaxed_in": "r²SCAN+rVV10", "starting_structure": "a calculated one from the Alexandria database"}, "ground_state": {"method": "r²SCAN+rVV10", "program": "our DFT code", "energy_above_hull_meV_per_atom": 121, "magnetic_order": "antiferromagnetic", "kind_of_order_is_decided_in_this_method": false}, "notes_on_the_results": {"notes": ["Within 1.5 eV of the Fermi level the density of states, per eV and atom and averaged over about 0.1 eV, is highest (0.82) at −1.10 eV. It stays above half of that from −1.93 to −0.08 eV, which reaches beyond those 1.5 eV. Within 1.5 eV of the Fermi level it is lowest (0.098) at +0.70 eV.", "The remaining notes are on the crystal's structure and ground state.", "Another structure of this formula, one built by analogy with a form of Ba₂PdP₃, in space group P2_1/c, lies 121 meV per atom below the crystal.", "The magnetic order is undecided, since the lowest states are too close to rank with confidence. Only some starts reach its moments, and DFT often gives such a metal moments that the real one lacks, so this one's may not be real."]}, "run_times": {"this_property": ["Our DFT code, r²SCAN+rVV10 single point with density of states, 2 runs (24 atoms, 100 k-points, 8×8×8 k-mesh for the density of states, spin-polarised): 3.8 to 7.8 min each on 16 vCPUs (Intel Xeon).", "Of these, the runs added for the analysis of the shells (methods run: r²SCAN+rVV10) used 60 vCPU-minutes.", "Of these, the runs added for the analysis of the Fermi level (methods run: r²SCAN+rVV10) used 2.1 vCPU-hours.", "A calculation may also rest on runs that weren't added for it."]}}